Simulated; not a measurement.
{"material": "amorphous SiO₂/largely crystalline HfO₂ with an oxide layer of Yb", "family": "dipole layers between amorphous silica and largely crystalline hafnia", "design": {"dopant": "Yb", "codopant": null, "share": 50}, "added_cations_1e14_per_cm2": {"Yb": 7.26}, "method": "Learned potentials made this structure. NEP89 quenched the two films, and PET-MAD relaxed them, and then, with every mass set to 25 u, melted the middle of the stack at 5000 K, held it at 3200 K for 4.5 ps, cooled it to 1400 K in 9 ps and then to 100 K, and relaxed it. r²SCAN in VASP at 420 eV (PAW, Γ point, dipole correction) then relaxed it for up to 12 steps, towards 0.12 eV/Å. Atoms tagged 0 stayed where the potentials put them, and those tagged 2 moved as one body. A threshold shift is the vacuum step of a blank, which is the same stack with a layer of HfO₂, less this stack's. The learned potential is poor for open 4f shells, so it melted Lu in place of Yb, and only the DFT relaxation tells the two apart. There Yb is trivalent, with its 4f electrons held in the core, so their levels are left out of the gap. Our DFT code has no PAW file of Eu, Gd or Yb with 4f in the core, so VASP calculated these cells. The undoped ones are our DFT code's.", "check_against_measurements": "This method missed its check: for six elements, differences between mean shifts were 0.32 V off, where 0.25 was allowed and predicting no change gives 0.44. That supports a large change's direction, and not its size. The other quantities are unchecked. No measured shift was compared for Yb.", "limits": "There is no silicon channel, gate metal or fixed charge, and the layer was put at the interface by hand. The potentials have no explicit long-range electrostatics. PET-MAD's energies favour large dipoles more than r²SCAN's do, so it probably exaggerates differences between layers. The slab's free faces can set its gap. The melt's height is fixed by an assumed volume for each oxide, which the added thickness mostly repeats.", "note": "This is one small glass. Its step scatters from glass to glass by 0.6 to 1.2 V, depending on the layer, so only the mean of many is a prediction. A state's shares are of its weight inside VASP's PAW spheres, and another division would give other shares.", "zero_of_the_shifts": "The blank only adds HfO₂ to HfO₂, which should shift nothing, yet its vacuum step lies 0.26 ± 0.05 V from that of the stack with no layer, for an unknown cause. So the zero of these shifts is unsure by about that much, and those from the blank were mostly more negative than the measured ones.", "threshold_shift_of_all_cells_V": {"mean": -0.272, "standard_error": 0.088, "cells": 127, "mean_from_the_stack_with_no_layer": -0.004}, "r2SCAN": {"vacuum_step_hafnia_less_silica_eV": -2.36, "slab_gap_eV": 3.823, "highest_filled_state_shares": {"O": 0.94, "Si": 0.0, "Hf": 0.0, "Yb": 0.06}, "lowest_empty_state_shares": {"O": 0.14, "Si": 0.0, "Hf": 0.85, "Yb": 0.0}, "threshold_shift_V": 1.444, "largest_force_left_eV_per_angstrom": 0.194, "dopants": {"Yb": {"effective_coordination_number": 5.57, "oxygen_bond_angstrom": 2.215, "share_of_its_oxygens_on_Si": 0.53, "share_of_its_oxygens_on_Hf": 0.53}}, "Si_O_Si_bridges": 38, "oxygens_on_one_Si": 20, "O_O_bonds": 0}, "structure_from_the_learned_potentials": {"cell_angstrom": [10.5, 10.5, 30.0], "elements": "O O O O O O O O O O Si O O Si O Si O Si Si Si O O Si O Si Si O O O O O O O O O Si Si Si Si O O O O Si Si Si Si O O O O O O Si O Si Si Si O Si Si O O O Si O O O O O O O O O Hf O O Hf O O O O Hf Hf O Hf Hf O O O O O O O Hf Hf Hf O O O Hf O O O O Hf O O O O O Hf Hf O O O O Hf O O O Hf Hf O O Hf Hf O O O Hf O Hf O O Hf Hf O Hf O Hf O O O O O O Yb Yb Yb Yb O Yb Yb O O O O O O O Yb Yb O", "tags": "11111101011001100110110011000111111010000000110010101101010001010100000021221212222211112112111112211221111222121222221121212211222221111121221111111111111111111111", "positions_angstrom": [[8.509, 9.819, 13.835], [10.462, 0.599, 16.761], [9.43, 10.022, 11.275], [1.298, 0.209, 10.544], [8.975, 6.35, 11.499], [1.676, 5.128, 10.937], [4.453, 9.65, 7.134], [7.925, 4.774, 13.395], [8.537, 1.467, 6.685], [7.241, 7.387, 13.341], [1.354, 4.862, 17.219], [7.376, 3.233, 5.372], [0.946, 4.693, 7.374], [2.122, 3.4, 13.316], [6.17, 0.214, 11.002], [6.876, 3.673, 9.296], [5.668, 2.308, 6.897], [5.564, 0.503, 12.468], [1.01, 3.683, 10.635], [7.638, 4.477, 6.413], [7.477, 4.683, 10.364], [6.977, 2.13, 9.716], [7.037, 1.801, 6.158], [3.736, 7.984, 9.193], [8.447, 6.287, 13.056], [10.399, 10.268, 9.945], [4.227, 7.091, 6.786], [0.634, 2.072, 6.966], [2.06, 8.692, 7.268], [2.404, 9.422, 13.721], [2.691, 6.792, 12.794], [4.136, 5.762, 10.695], [8.55, 1.687, 12.415], [9.922, 3.933, 10.689], [6.0, 9.682, 13.391], [10.15, 5.696, 7.398], [2.817, 8.994, 15.196], [1.544, 3.213, 7.704], [5.978, 0.838, 9.545], [6.539, 0.26, 5.781], [0.088, 8.867, 9.1], [5.784, 6.479, 8.763], [7.687, 3.846, 7.911], [4.573, 2.698, 8.023], [2.998, 5.551, 11.802], [4.838, 7.05, 9.97], [0.469, 8.68, 7.518], [9.09, 5.178, 6.273], [5.388, 7.911, 11.174], [5.279, 3.87, 8.938], [2.96, 9.994, 16.504], [10.352, 9.984, 6.742], [1.51, 2.753, 11.88], [9.297, 0.278, 12.709], [9.738, 0.863, 8.872], [7.225, 8.826, 14.061], [5.798, 6.813, 7.156], [9.009, 5.239, 10.341], [4.536, 1.378, 8.979], [9.944, 0.983, 7.272], [3.575, 8.362, 7.604], [8.391, 10.431, 18.847], [6.461, 5.6, 6.327], [1.345, 3.375, 16.696], [6.073, 9.755, 6.997], [3.372, 4.292, 12.804], [9.519, 5.755, 8.891], [6.605, 8.215, 6.845], [3.15, 3.108, 7.363], [6.627, 10.364, 8.413], [1.504, 2.949, 9.291], [10.481, 7.232, 7.001], [4.679, 1.32, 22.81], [2.898, 2.758, 20.807], [1.177, 8.041, 24.2], [1.174, 9.295, 22.617], [6.334, 7.836, 20.834], [6.425, 5.456, 23.099], [5.027, 2.421, 19.344], [1.179, 6.569, 22.812], [6.425, 4.082, 24.57], [8.173, 9.297, 22.617], [9.926, 5.458, 23.1], [4.678, 2.789, 24.201], [1.133, 10.342, 19.054], [1.133, 3.827, 20.524], [1.172, 8.934, 20.505], [2.35, 2.059, 14.148], [8.176, 6.572, 22.81], [9.665, 8.57, 17.045], [0.13, 5.75, 16.598], [1.179, 4.043, 22.62], [4.715, 5.254, 19.027], [9.908, 2.698, 20.896], [0.944, 9.349, 17.23], [2.992, 6.438, 18.995], [6.474, 1.062, 19.015], [2.928, 1.642, 24.627], [2.926, 4.082, 24.578], [1.08, 2.359, 19.09], [9.917, 1.287, 19.46], [9.922, 1.643, 24.627], [2.928, 6.893, 24.628], [1.168, 5.095, 18.878], [9.911, 10.443, 20.982], [6.394, 6.462, 19.357], [2.97, 7.885, 20.565], [6.426, 9.333, 24.575], [8.177, 1.325, 22.801], [4.676, 6.571, 22.808], [1.366, 7.819, 18.613], [9.924, 0.207, 23.1], [4.517, 3.946, 20.545], [6.425, 6.89, 24.627], [9.926, 6.893, 24.626], [4.682, 9.296, 22.615], [4.673, 4.044, 22.619], [2.926, 0.207, 23.1], [7.001, 8.801, 15.659], [2.96, 10.396, 20.976], [1.175, 1.32, 22.817], [4.633, 9.054, 20.482], [4.678, 8.041, 24.199], [9.88, 7.962, 20.324], [2.927, 9.334, 24.569], [8.176, 2.791, 24.196], [8.368, 4.071, 20.498], [6.445, 4.953, 20.938], [8.176, 4.049, 22.614], [6.431, 1.64, 24.624], [8.175, 8.041, 24.201], [9.925, 4.084, 24.571], [6.429, 0.204, 23.099], [2.878, 5.267, 20.852], [4.03, 0.134, 12.245], [7.644, 2.82, 13.674], [8.154, 9.034, 20.396], [6.468, 10.469, 20.817], [1.176, 2.792, 24.204], [4.766, 7.728, 18.596], [2.927, 5.454, 23.104], [9.921, 9.334, 24.572], [9.974, 5.199, 20.975], [1.576, 8.082, 15.709], [4.278, 8.302, 15.083], [0.95, 4.237, 14.03], [2.731, 5.73, 17.08], [2.954, 1.26, 19.333], [8.428, 10.303, 16.468], [4.193, 8.429, 12.795], [0.355, 2.167, 15.306], [7.698, 7.878, 18.724], [1.987, 0.599, 12.444], [0.95, 6.32, 14.602], [0.126, 0.653, 13.534], [5.933, 1.858, 13.246], [8.02, 2.429, 19.28], [9.652, 6.815, 13.948], [4.648, 10.317, 18.892], [6.456, 0.466, 17.126], [8.61, 2.151, 15.222], [9.681, 6.829, 18.355], [5.161, 9.214, 16.931], [8.084, 5.342, 18.933]]}, "structure_after_r2SCAN": {"cell_angstrom": [10.5, 10.5, 30.0], "elements": "O O O O O O O O O O Si O O Si O Si O Si Si Si O O Si O Si Si O O O O O O O O O Si Si Si Si O O O O Si Si Si Si O O O O O O Si O Si Si Si O Si Si O O O Si O O O O O O O O O Hf O O Hf O O O O Hf Hf O Hf Hf O O O O O O O Hf Hf Hf O O O Hf O O O O Hf O O O O O Hf Hf O O O O Hf O O O Hf Hf O O Hf Hf O O O Hf O Hf O O Hf Hf O Hf O Hf O O O O O O Yb Yb Yb Yb O Yb Yb O O O O O O O Yb Yb O", "tags": "11111101011001100110110011000111111010000000110010101101010001010100000021221212222211112112111112211221111222121222221121212211222221111121221111111111111111111111", "positions_angstrom": [[8.549, 9.752, 13.827], [10.488, 0.614, 16.82], [9.473, 9.997, 11.278], [1.322, 0.213, 10.521], [9.011, 6.301, 11.518], [1.639, 5.098, 10.966], [4.453, 9.65, 7.134], [7.949, 4.688, 13.406], [8.537, 1.467, 6.685], [7.271, 7.297, 13.367], [1.43, 4.818, 17.16], [7.376, 3.233, 5.372], [0.946, 4.693, 7.374], [2.135, 3.371, 13.299], [6.185, 0.2, 10.997], [6.876, 3.673, 9.296], [5.668, 2.308, 6.897], [5.596, 0.443, 12.471], [0.988, 3.65, 10.635], [7.638, 4.477, 6.413], [7.47, 4.693, 10.361], [6.974, 2.132, 9.726], [7.037, 1.801, 6.158], [3.736, 7.984, 9.193], [8.476, 6.199, 13.066], [10.415, 10.27, 9.933], [4.227, 7.091, 6.786], [0.634, 2.072, 6.966], [2.06, 8.692, 7.268], [2.402, 9.358, 13.689], [2.693, 6.752, 12.79], [4.092, 5.74, 10.649], [8.582, 1.642, 12.435], [9.901, 3.888, 10.663], [6.042, 9.595, 13.347], [10.15, 5.696, 7.398], [2.828, 8.97, 15.172], [1.544, 3.213, 7.704], [5.978, 0.838, 9.545], [6.539, 0.26, 5.781], [0.088, 8.867, 9.1], [5.784, 6.479, 8.763], [7.687, 3.846, 7.911], [4.573, 2.698, 8.023], [2.987, 5.519, 11.778], [4.827, 7.028, 9.956], [0.469, 8.68, 7.518], [9.09, 5.178, 6.273], [5.398, 7.848, 11.183], [5.279, 3.87, 8.938], [2.963, 9.994, 16.465], [10.352, 9.984, 6.742], [1.496, 2.718, 11.882], [9.334, 0.23, 12.716], [9.738, 0.863, 8.872], [7.263, 8.756, 14.042], [5.798, 6.813, 7.156], [9.011, 5.216, 10.331], [4.536, 1.378, 8.979], [9.944, 0.983, 7.272], [3.575, 8.362, 7.604], [8.43, 10.387, 18.779], [6.461, 5.6, 6.327], [1.428, 3.328, 16.651], [6.073, 9.755, 6.997], [3.384, 4.261, 12.776], [9.519, 5.755, 8.891], [6.605, 8.215, 6.845], [3.15, 3.108, 7.363], [6.627, 10.364, 8.413], [1.504, 2.949, 9.291], [10.481, 7.232, 7.001], [4.746, 1.241, 22.707], [2.974, 2.716, 20.703], [1.244, 7.962, 24.097], [1.241, 9.216, 22.514], [6.39, 7.769, 20.752], [6.492, 5.377, 22.996], [5.113, 2.372, 19.291], [1.246, 6.49, 22.709], [6.492, 4.002, 24.467], [8.24, 9.218, 22.514], [9.993, 5.379, 22.997], [4.745, 2.71, 24.098], [1.202, 10.288, 19.013], [1.2, 3.755, 20.434], [1.226, 8.872, 20.42], [2.383, 2.029, 14.129], [8.243, 6.493, 22.706], [9.708, 8.573, 16.997], [0.197, 5.699, 16.551], [1.247, 3.964, 22.517], [4.769, 5.219, 18.957], [9.97, 2.644, 20.776], [0.975, 9.333, 17.201], [3.048, 6.387, 18.924], [6.542, 1.017, 18.946], [2.995, 1.562, 24.524], [2.993, 4.003, 24.475], [1.153, 2.294, 19.024], [9.981, 1.223, 19.36], [9.989, 1.564, 24.524], [2.995, 6.814, 24.524], [1.254, 5.038, 18.819], [9.968, 10.388, 20.894], [6.458, 6.42, 19.276], [3.03, 7.837, 20.47], [6.493, 9.254, 24.472], [8.244, 1.246, 22.698], [4.744, 6.492, 22.705], [1.411, 7.778, 18.542], [9.991, 0.128, 22.997], [4.584, 3.901, 20.452], [6.492, 6.811, 24.524], [9.993, 6.814, 24.523], [4.75, 9.217, 22.512], [4.741, 3.965, 22.516], [2.993, 0.128, 22.997], [7.026, 8.776, 15.64], [3.043, 10.338, 20.896], [1.242, 1.24, 22.714], [4.691, 8.993, 20.394], [4.745, 7.962, 24.096], [9.924, 7.922, 20.215], [2.994, 9.255, 24.466], [8.243, 2.712, 24.093], [8.435, 4.014, 20.404], [6.51, 4.9, 20.848], [8.244, 3.97, 22.511], [6.498, 1.561, 24.521], [8.243, 7.962, 24.098], [9.992, 4.005, 24.468], [6.496, 0.125, 22.996], [2.946, 5.215, 20.776], [4.057, 0.09, 12.263], [7.67, 2.741, 13.7], [8.208, 8.984, 20.304], [6.531, 10.408, 20.74], [1.243, 2.713, 24.101], [4.825, 7.688, 18.528], [2.994, 5.375, 23.001], [9.988, 9.255, 24.469], [10.039, 5.129, 20.892], [1.6, 8.051, 15.697], [4.296, 8.287, 15.076], [0.962, 4.199, 14.025], [2.795, 5.707, 17.017], [3.032, 1.203, 19.247], [8.464, 10.314, 16.388], [4.208, 8.383, 12.788], [0.422, 2.102, 15.291], [7.734, 7.838, 18.644], [2.022, 0.573, 12.421], [1.021, 6.298, 14.554], [0.166, 0.598, 13.547], [5.977, 1.768, 13.305], [8.072, 2.377, 19.208], [9.676, 6.715, 13.975], [4.728, 10.267, 18.82], [6.506, 0.458, 17.06], [8.658, 2.025, 15.215], [9.724, 6.808, 18.244], [5.199, 9.209, 16.877], [8.15, 5.305, 18.861]]}, "run_times": ["melt and quench of 2 cells with the learned potential PET-MAD, 64 runs (164 atoms): 2,050 to 5,884 s each on 4 vCPUs (AMD EPYC, Intel Xeon).", "r²SCAN relaxation in VASP, 128 runs (164 atoms): 921 to 14,231 s each on 16 vCPUs (AMD EPYC, Intel Xeon).", "HSE06 single point in VASP, 4 runs (164 atoms): 1,206 to 1,840 s each on 16 vCPUs (AMD EPYC)."]}